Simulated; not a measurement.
{"formula": "Mg14ZnAl", "space_group": "P4/mmm", "property": "orbital make-up of the electronic states", "method": {"name": "r²SCAN, with Löwdin's projections of the states", "program": "our DFT code", "known_error": "In our tests on 61 crystals, our DFT code and VASP agreed within 0.05 eV on a centre and 1 point on a share nine times in ten, but another choice of orbitals often changes a share by 10 to 60% of itself, and typically moves a centre by 0.1 eV, or by 0.3 for an early metal's d and 0.7 for a metal's p."}, "notes": ["Our DFT code projects the states on free atoms' orbitals, made orthogonal by Löwdin's method, and our own script averages over energy, so counts and shares are approximate.", "A shell's centre is the mean energy of the middle 80% of its filled states, over all its element's atoms, and its marks are the means around their 10% and 90% points. Its count includes its share of the bonds, so a formally empty shell has one too.", "In our tests against measurement (in arXiv:1505.05245 and arXiv:2007.11150), r²SCAN put the d states of Zn and Cd 1.6 to 3.2 eV too high.", "Energies are from the Fermi level, and states are counted down to −17 eV. A shell may have gaps between its marks, so its centre is a mean and needn't be a level. Weight in a distant band can pull a mark far out, and the centre too.", "Densities of states are of both spins, and are converged to about 5%, except beside narrow peaks and in dips. Those at the Fermi level are averaged over about 0.1 eV, so beside a steep edge they take in its tail."], "caution": "Some of these results are doubtful; see the notes after them.", "values": {"filled_shells": {"Zn 3d": {"electrons_per_atom": 10.0, "centre_eV": -7.39, "lower_mark_eV": -7.4, "upper_mark_eV": -7.3}, "Al 3p": {"electrons_per_atom": 3.7, "centre_eV": -2.58, "lower_mark_eV": -5.1, "upper_mark_eV": -0.6}}, "states_at_the_fermi_level_per_eV_per_atom": 0.36, "mean_states_per_eV_per_atom_in_ranges_from_the_fermi_level": {"−1.5 to 0 eV": 0.37, "−0.3 to 0 eV": 0.4, "0 to 0.3 eV": 0.38, "0 to 1.5 eV": 0.41}, "shares_at_the_fermi_level_percent": {"Al 3p": 9, "the rest": 91}, "states_at_the_fermi_level_per_eV_per_atom_of_its_element": {"Zn 3d": 0.004, "Al 3p": 0.51}}, "structure": {"cell": {"a": 6.254, "c": 8.782}, "sites": [["Mg", "1a", 0, 0, 0], ["Mg", "1c", 0.5, 0.5, 0], ["Mg", "2e", 0, 0.5, 0.5], ["Mg", "2f", 0, 0.5, 0], ["Mg", "8r", 0.2485, 0.2485, 0.2622], ["Zn", "1b", 0, 0, 0.5], ["Al", "1d", 0.5, 0.5, 0.5]], "relaxed_in": "r²SCAN", "starting_structure": "a guess, made by putting other elements into a known structure and scaling its cell"}, "ground_state": {"method": "r²SCAN", "program": "our DFT code", "energy_above_hull_meV_per_atom": 33, "magnetic_order": "none"}, "notes_on_the_results": {"notes": ["Within 1.5 eV of the Fermi level the density of states, per eV and atom and averaged over about 0.1 eV, is highest (0.46) at +1.35 eV. Within 1.5 eV of the Fermi level it is lowest (0.32) at −1.40 eV.", "The rest of the states lies in shells that aren't named, such as most elements' outer s, or in no orbital, as between the atoms. At the Fermi level it is so large that the named shells are a poor description. Most metals' empty p shells aren't projected on, so their neighbours' counts and shares take in part of that weight."]}, "run_times": {"this_property": ["Our DFT code, r²SCAN single point with density of states (16 atoms, 144 k-points, 968-point k-mesh for the density of states): 29 s on 16 vCPUs (Intel Xeon)."]}}